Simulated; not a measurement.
{"formula": "Sc3RuGa3", "space_group": "C2/m", "property": "optical response and colour of a metal", "method": {"name": "r²SCAN", "program": "dft", "known_error": "In our tests on 21 metals, its reflectance near 633 nm missed the measured one by 4 percentage points in the median, but by 19 to 28 in copper, TiN and AuAl₂, and in an earlier test by 38 in VN."}, "notes": ["The spectrum is that of independent particles, without local fields or spin–orbit coupling. The free electrons' damping isn't calculated, but taken as 0.1 eV. The transitions between bands are smeared by 0.1 eV, and their lifetimes, which would smooth peaks and dips, are left out.", "A reflectance is a flat surface's at normal incidence, and the colour is that of its mirror reflection in daylight. They and ε are means over polarisations. The film is free-standing and has that mean ε, and the sunlight is AM1.5G. The sphere is far smaller than the wavelength, and a value for a range is a mean over photon energy.", "The lowest plasmon is taken as the first energy at which ε₁ rises through zero with an ε₂ under 2, or under 5 if that zero is sharp. The strongest peak of energy loss can lie far higher. Over 8 eV ε₁ often grazes zero, so the plasmon can be many eV wide, and another zero could have counted. Its energy hasn't been tested against measurement."], "caution": "The crystal's structure or ground state is in some doubt; see the notes after the results.", "structure": {"cell": {"a": 10.466, "b": 3.667, "c": 14.262, "beta": 107.05}, "sites": [["Sc", "4i", 0.0258, 0, 0.3793], ["Sc", "4i", 0.117, 0, 0.9235], ["Sc", "4i", 0.2377, 0, 0.2393], ["Ru", "4i", 0.2747, 0, 0.6228], ["Ga", "4i", 0.3644, 0, 0.4666], ["Ga", "4i", 0.3925, 0, 0.9258], ["Ga", "4i", 0.4838, 0, 0.7758]], "relaxed_in": "r²SCAN", "starting_structure": "a calculated one from the Alexandria database"}, "values": {"unscreened_plasma_energy_of_free_electrons_eV": 3.14, "least_unscreened_plasma_energy_over_polarisations_eV": 1.41, "polarisation_of_plasmon_and_onset": "in the direction in which the crystal conducts best", "lowest_plasmon_eV": 14.68, "interband_onset_eV": null, "reflectance_percent": {"450 nm": 46, "550 nm": 51, "633 nm": 54, "650 nm": 54}, "permittivity_at_633_nm": {"ε1": -1.2, "ε2": 17}, "interband_ε2": {"0.5 eV": 65, "0.75 eV": 42, "1 eV": 34, "1.25 eV": 28, "1.5 eV": 22, "2 eV": 16, "3 eV": 13, "5 eV": 9.5}, "plasmonic_quality_−ε1/ε2_at_633_nm": 0.07, "colour_CIELAB": {"L*": 76, "a*": 1, "b*": 4, "C*": 4}, "sunlight_absorbed_by_an_opaque_piece_percent": 43, "daylight_through_a_10_nm_film_percent": 29, "width_of_hyperbolic_range_eV": 0.0, "absorption_of_a_small_sphere_in_water_um2_per_um3": {"400 to 700 nm": 18, "700 to 1350 nm": 5.3}, "mean_interband_ε2_from_800_to_2500_nm": 36}, "ground_state": {"method": "r²SCAN", "program": "dft", "energy_above_hull_meV_per_atom": 69, "magnetic_order": "none"}, "notes_on_the_results": {"notes": ["The free electrons' plasma energy is 3.14 eV (4.9 along b, 1.9 perpendicular to the bc plane and 1.4 along c). The plasmon is given for light polarised in the direction in which the crystal conducts best. That polarisation's ε₁ first rises through zero at 3.07 eV, but with an ε₂ of 9.8 that is too damped to count as a plasmon. The lowest zero that is sharp, or has little loss, is the plasmon at 14.68 eV.", "For light polarised in the direction in which the crystal conducts best, the ε₂ of the transitions between bands is already over 1 at 0.3 eV, the lowest energy that is looked at, so no onset is given. A clear window, in which it stays under 1 just above the plasmon, is looked for only where the plasmon lies under 5 eV.", "At 633 nm, by axis, ε is −5.6 + 14i along b, −1.4 + 17i at 9° from a and 3.5 + 21i nearly perpendicular to the ab plane. Depending on the polarisation, the reflectance runs from 52 to 57%, a contrast of 6 points by the unrounded values.", "The absorption of a small sphere of it in water has no strong, clear peak between 0.5 and 5 eV, but rises to 52 μm² per μm³ by 5 eV. The sphere's plasmon needs ε₁ near −3.5 and a small ε₂.", "From 0.3 eV, the lowest energy that is looked at, to 5.19 eV, ε₁ is negative for one polarisation and positive for another, and that is the widest of several such stretches. But to count as hyperbolic it has to be larger in size than ε₂ in both, and no such range is 0.05 eV wide. Within that stretch it comes nearest at 0.92 eV, where ε is −30 + 35i along b and 16 + 28i at 40° from c.", "The remaining notes are on the crystal's structure and ground state.", "Started from a learned potential's guess instead, DFT relaxes the crystal into another form, with space group C2/m and 18.82 Å³ per atom, which is 3 meV per atom lower."]}, "run_times": {"this_property": ["r²SCAN single point with independent-particle optics (14 atoms, 225 k-points, 208 bands, k·p interpolation between the k-points): 48 s on 16 vCPUs (AMD EPYC)."]}}